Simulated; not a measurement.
{"formula": "Rb4CuAgP2", "space_group": "C2/m", "property": "effective masses", "method": {"name": "r²SCAN+rVV10 without spin–orbit coupling or phonons, as the bare bands' conductivity masses, averaged over each edge's carriers at 300 K", "program": "The DFT code and BoltzTraP2 26.3.1", "known_error": "We have no test on bands as narrow as its holes', whose masses depend strongly on the functional, and whose real carriers often hop as small polarons, while in our tests the electrons' masses of 12 semiconductors were 8% off HSE06's."}, "notes": ["A carrier's mass is the harmonic mean over directions.", "The distance to the next band is the least at one k-point, among the states within 0.1 eV of the edge.", "A density-of-states mass gives the effective density of states at 300 K, and can lie under the conductivity mass where a band isn't parabolic.", "The remaining notes are on the crystal's structure and ground state.", "The gap in r²SCAN+rVV10 is typically 20 to 30% too narrow, by our tests."], "structure": {"cell": {"a": 7.68, "b": 10.266, "c": 5.963, "beta": 91.67}, "sites": [["Rb", "8j", 0.1414, 0.3307, 0.2506], ["Cu", "2a", 0, 0, 0], ["Ag", "2c", 0, 0, 0.5], ["P", "4i", 0.2332, 0, 0.2317]], "relaxed_in": "r²SCAN+rVV10", "starting_structure": "a calculated one from the Open Quantum Materials Database"}, "values": {"electron_mass_mₑ": 0.45, "electron_masses_by_direction_mₑ": {"at 9° from c": 0.27, "along b": 0.62, "at 9° from the normal to the bc plane": 0.72}, "electron_density_of_states_mass_mₑ": 0.48, "effective_density_of_conduction_states_at_300_K_per_cm3": 8.5e+18, "conduction_bottom_at": "Γ", "distance_to_the_next_conduction_band_eV": 0.3, "hole_mass_mₑ": 3.2, "hole_masses_by_direction_mₑ": {"normal to the bc plane": 2.5, "along b": 3.3, "along c": 4.1}, "hole_density_of_states_mass_mₑ": 2.7, "effective_density_of_valence_states_at_300_K_per_cm3": 1.1e+20, "valence_top_at": "Γ", "distance_to_the_next_valence_band_eV": 0.32}, "ground_state": {"method": "r²SCAN+rVV10", "program": "dft", "energy_above_hull_meV_per_atom": 1, "magnetic_order": "none"}, "run_times": {"this_property": ["r²SCAN+rVV10 single point with band energies, 5 runs (8 atoms, 36 k-points): from 5 s (bands at 201 k-points) to 12 s (bands at 320 k-points) on 16 vCPUs (AMD EPYC), summing to 42 s.", "r²SCAN+rVV10 single point with band energies (8 atoms, 36 k-points, bands at 68 k-points): 14 s on 4 vCPUs (Intel Xeon).", "BoltzTraP2, band interpolation and Boltzmann transport (8 atoms, 4 bands, 608 irreducible k-points): 28 s on 4 vCPUs (Intel Xeon).", "Together these used 14 vCPU-minutes."]}}